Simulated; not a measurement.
{"formula": "ZnAl2O4", "space_group": "Fd-3m", "property": "point defect", "of": {"defect": "N on O's site"}, "method": {"name": "r²SCAN supercell at one k-point, searched from several starting structures in PBEsol, relaxed in VASP, given its energies by single points in our DFT code, corrected for its size, and set against HSE06's band edges, with VASP's changes of energy in a larger supercell of 182 atoms", "program": "VASP 6.6.1 for the supercells' structures, with our DFT code for their energies, our DFT code for the band edges and the permittivity, our DFT code for the search for higher spins, and pydefect 0.10.1 for the correction", "known_error": "Twenty-four acceptors' levels were 0.26 eV from measured ones on average, and mostly too deep; formation energies were 0.5 eV off for Schottky and Frenkel pairs, nearly all in halides, and a like calculation of neutral oxygen vacancies was 0.8 eV off; those tests had no larger supercell, with which 21 acceptors' error fell from 0.22 to 0.16 eV. All those tests but the oxygen vacancies' had VASP's energies for the supercells, and not our DFT code's. For those energies the cells weren't relaxed again in our DFT code, which would usually change the energies only slightly. A capture's relaxation and emission peak are more sensitive to that."}, "notes": ["The remaining notes are on the crystal's structure and ground state.", "The gap in r²SCAN is typically 20 to 30% too narrow, by our tests."], "values": {"host_band_gap_eV": 5.99, "stable_charges": null, "transition_levels": [{"charges": "+3/+2", "above_valence_band_eV": null, "below_conduction_band_eV": null}, {"charges": "+2/+1", "above_valence_band_eV": null, "below_conduction_band_eV": null}, {"charges": "+1/0", "above_valence_band_eV": null, "below_conduction_band_eV": null}, {"charges": "0/-1", "above_valence_band_eV": 2.34, "below_conduction_band_eV": 3.65}], "formation_energy_with_fermi_level_at_valence_band_top_eV": {"+3": null, "+2": 1.18, "+1": null, "0": 3.12, "-1": 5.45}, "formation_energy_with_fermi_level_in_mid_gap_eV": 2.46, "growth_for_these_energies": {"favours_the_defect": "most", "chemical_potentials_from_elements_at_0_K_eV": {"N": -1.03, "O": -3.73}, "in_equilibrium_with": ["N₂ gas at 1000 K and 1 bar", "elemental Zn", "solid Al₂O₃ from the Materials Project"]}, "unpaired_electrons": {"+3": 2, "+2": 1, "+1": 2, "0": 1, "-1": 0}, "capture_of_a_carrier": {"charge_before": 0, "captures": "electron", "zero_phonon_line_eV": 3.65, "relaxation_energy_eV": 1.33, "mean_phonon_energy_meV": 76, "huang_rhys_factor": null, "classical_barrier_to_nonradiative_capture_eV": null, "emission_peak_if_radiative_eV": 2.32, "emission_width_at_300_K_eV": 0.79}}, "structure": {"origin_choice": 2, "cell": {"a": 8.079}, "sites": [["Zn", "8a", 0.125, 0.125, 0.125], ["Al", "16d", 0.5, 0.5, 0.5], ["O", "32e", 0.2641, 0.2641, 0.2641]], "relaxed_in": "r²SCAN", "starting_structure": "a measured one from the Crystallography Open Database"}, "ground_state": {"method": "r²SCAN", "program": "our DFT code", "energy_above_hull_meV_per_atom": 0, "magnetic_order": "none"}, "notes_on_the_results": {"notes": ["Charges from +3 to −1 were calculated, in a supercell of 84 atoms whose images lie 9.9 Å apart. There, at one mean-value k-point, away from Γ, VASP relaxed 23 defect structures with PBEsol, and then, with r²SCAN, the best at each charge that the defect held. A relaxation stops, often at its first step in the second functional, once it is predicted to gain under 4 meV more in the first or 8 meV in the second, and that gain is counted. One that runs out of steps may have up to 50 meV left. The size correction (after Kumagai and Oba) uses a static permittivity of 8.6.", "Aligned by the mean electrostatic potential, HSE06's valence-band top lies 0.95 eV below r²SCAN's, and its conduction-band bottom 0.25 eV above r²SCAN's, whose gap is 4.79 eV with the supercell's settings. Unless it is said below, a deep level stays put while those edges move, so its depth changes by that edge's shift.", "The formation energies and levels are from single points in our DFT code with r²SCAN, at the same k-point, on the structures that VASP relaxed: the perfect cell's and the defect's at charges of +3, +2, +1, 0 and −1. The elements' energies are our DFT code's too, as the chemical potentials are. The structures, the spins, the orbitals that decide which states count, the changes in the larger supercell and the relaxation that follows a capture are VASP's. So are r²SCAN's own gap and band edges above.", "With r²SCAN, VASP also relaxed the states that are stable or nearly so in a larger supercell, of 182 atoms whose images lie 12.8 Å apart, and corrected them likewise. That changed their energies by −0.06 eV at +3, +0.03 eV at +2, +0.03 eV at +1, +0.02 eV at 0 and −0.02 eV at −1. The results include those changes, while the structures, the relaxation that follows a capture and any other state's energy are the first cell's. Counting from the valence-band top, the first cell alone gave (+3/+2) at 0.53 eV; (+2/+1) at 0.67 eV; (+1/0) at 1.28 eV; (0/−1) at 2.37 eV. Not all of that is settled.", "At a charge of −1, it has 1 Zn at 1.86 Å and 3 Al at 1.87 Å, where O had 3 Al at 1.91 Å and 1 Zn at 1.95 Å. At a charge of 0, with one unpaired electron and 66% of the atoms' spin on one N, it has 1 Zn at 1.89 Å and 3 Al at 1.92 to 2.03 Å, where O had 3 Al at 1.91 Å and 1 Zn at 1.95 Å. At a charge of +1, with two unpaired electrons and 63% of the atoms' spin on one N, it has 1 Zn at 1.89 Å and 3 Al at 2.07 to 2.16 Å, where O had 3 Al at 1.91 Å and 1 Zn at 1.95 Å. At a charge of +2, with one unpaired electron and 70% of the atoms' spin on one N, it has 1 O at 1.45 Å, 1 Al at 1.94 Å and 1 Zn at 1.96 Å, where O had 3 Al at 1.91 Å and 1 Zn at 1.95 Å (of which 2 Al are now 2.28 to 2.93 Å away), and lies 0.8 Å off the site, and one O atom has moved 0.7 Å towards the defect's site. At a charge of +3, with two unpaired electrons and 57% of the atoms' spin on one N, it has 1 O at 1.32 Å and 1 Zn at 2.05 Å, where O had 3 Al at 1.91 Å and 1 Zn at 1.95 Å (of which 3 Al are now 2.15 to 3.10 Å away), and lies 1.0 Å off the site, and one O atom has moved 0.8 Å towards the defect's site.", "Where a closed shell's last filled and first empty orbitals lay close in energy and were at least partly localised, our DFT code relaxed it in r²SCAN both without spin and as a triplet, in the first supercell. For the charge of +3, where they lay 0.24 eV apart, the triplet was then relaxed in VASP too, and there it lies 0.66 eV lower than the closed shell, and so takes its place. The spins' order may differ in the larger supercell, where they weren't compared. No state with opposed spins and no net moment was sought.", "At a charge of 0 the defect can capture an electron from the conduction-band bottom, which frees 3.65 eV. The atoms then move, by 1.5 amu^½ Å in mass-weighted distance, and give 1.33 eV to phonons, so the emission peaks at 2.32 eV. Of that relaxation, 0.41 eV is the correction for the cell's size, mostly for the ions' polarisation beyond it. The motion and its forces are only those within the cell. By the forces that set off that motion, the phonons' mean energy is 76 meV. That makes the band 0.75 eV wide at half its height in the cold, and 0.79 eV at 300 K. The classical barrier to capture and the Huang–Rhys factor are too sensitive to the small forces that were left on the initial structure to be given. Any error in HSE06's gap passes into these energies. Stiff modes rule the phonons' mean energy, so a Huang–Rhys factor made from it would be a lower bound. In our tests in GaN, this method's emission peaks were 0.15 to 0.9 eV too low.", "This method gives each carrier all of its band edge's move from r²SCAN to HSE06, or none of it, though a carrier may really take a part. Carriers that several atoms near the defect share, or that spread widely only in the larger supercell, are given none, which may leave the calculated state too low at a charge of +3, +2, +1 and 0. So the energy at a charge of +3 or +1 turns on that, and isn't settled. That leaves the list of stable charges and the levels (+3/+2), (+2/+1) and (+1/0) unsettled.", "These numbers aren't settled, and are only for information. The charges that came out stable are +3, +2, +1, 0 and −1. With the Fermi level at the valence-band top, the formation energy came out at 0.56 eV at a charge of +3 and 1.85 eV at +1. Counted from the valence-band top, the runs put the level (+3/+2) at 0.62 eV, the level (+2/+1) at 0.67 eV and the level (+1/0) at 1.27 eV.", "N₂ and O₂ are taken as no richer than at 1000 K and 1 bar, and all else is at 0 K. With the Fermi level less than 0.53 eV below the conduction-band bottom its energy is below zero, so it would form until it had pushed the Fermi level back.", "The size correction reaches 2.1 eV in the first supercell, so the energy at a charge of +3 is less sure. Each charge's spin was chosen at a k-point that splits degenerate levels, and in PBEsol unless another came close there or a triplet was run as above, so a higher one may be the true one. Only the nearest neighbours are listed, so longer bonds may be left out. HSE06 often makes so wide a gap too narrow, by a few tenths of an eV or, in the widest, by over 2 eV, so levels may lie further from one edge or both than is given, and one just inside the true gap may be missed. The edges' error also passes into the formation energies of charged states, and of those with a shallow or localised carrier."]}, "run_times": {"this_property": ["Our DFT code, r²SCAN single point, 7 runs: from 7 s (14 atoms, 4×4×4 k-mesh) to 43 s (84 atoms, 1 k-point, spin-polarised, charged cell) on 4 vCPUs (Intel Xeon), summing to 3.4 min.", "Our DFT code, HSE06 single point (14 atoms, 4×4×4 k-mesh): 12 s on 16 vCPUs (AMD EPYC).", "Our DFT code, r²SCAN single point with band energies (14 atoms, 5×5×5 k-mesh, bands at 4 k-points): 7 s on 4 vCPUs (AMD EPYC).", "Our DFT code, r²SCAN DFPT Γ-point phonons, permittivity and Born charges with their ground state (14 atoms, 4×4×4 k-mesh, further k-points of its own for the field's response): 27 s on 4 vCPUs (Intel Xeon 6975P-C).", "pydefect, finite-size charge corrections, 34 runs: 2 to 3 s each on 4 vCPUs, summing to 80 s.", "Our DFT code, r²SCAN relaxation of a supercell's atoms, to compare its spins, 2 runs (84 atoms, 1 k-point): 4.1 min (6 steps) and 9.1 min (spin-polarised, 4 steps) on 4 vCPUs (Intel Xeon).", "Its runs, timed or not, include those on the perfect crystal, and any on an element, but not those behind its hull of competing phases."]}}